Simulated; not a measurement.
{"formula": "Ti4Ir2Zn3", "space_group": "C2/m", "property": "optical response and colour of a metal", "method": {"name": "r²SCAN", "program": "dft", "known_error": "In our tests on 21 metals, its reflectance near 633 nm missed the measured one by 4 percentage points in the median, but by 19 to 28 in copper, TiN and AuAl₂, and in an earlier test by 38 in VN."}, "notes": ["The spectrum is that of independent particles, without local fields or spin–orbit coupling. The free electrons' damping isn't calculated, but taken as 0.1 eV. The transitions between bands are smeared by 0.1 eV, and their lifetimes, which would smooth peaks and dips, are left out.", "A reflectance is a flat surface's at normal incidence, and the colour is that of its mirror reflection in daylight. They and ε are means over polarisations. The film is free-standing and has that mean ε, and the sunlight is AM1.5G. The sphere is far smaller than the wavelength, and a value for a range is a mean over photon energy.", "The lowest plasmon is taken as the first energy at which ε₁ rises through zero with an ε₂ under 2, or under 5 if that zero is sharp. The strongest peak of energy loss can lie far higher. Over 8 eV ε₁ often grazes zero, so the plasmon can be many eV wide, and another zero could have counted. Its energy hasn't been tested against measurement."], "values": {"unscreened_plasma_energy_of_free_electrons_eV": 2.8, "least_unscreened_plasma_energy_over_polarisations_eV": 2.34, "polarisation_of_plasmon_and_onset": "in the direction in which the crystal conducts best", "lowest_plasmon_eV": 15.1, "interband_onset_eV": null, "reflectance_percent": {"450 nm": 45, "550 nm": 48, "633 nm": 52, "650 nm": 54}, "permittivity_at_633_nm": {"ε1": 1.5, "ε2": 20}, "interband_ε2": {"0.5 eV": 52, "0.75 eV": 40, "1 eV": 32, "1.25 eV": 32, "1.5 eV": 29, "2 eV": 19, "3 eV": 16, "5 eV": 13}, "colour_CIELAB": {"L*": 75, "a*": 2, "b*": 3, "C*": 4}, "sunlight_absorbed_by_an_opaque_piece_percent": 45, "daylight_through_a_10_nm_film_percent": 25, "width_of_hyperbolic_range_eV": 0.0, "absorption_of_a_small_sphere_in_water_um2_per_um3": {"400 to 700 nm": 13, "700 to 1350 nm": 4.6}, "mean_interband_ε2_from_800_to_2500_nm": 36}, "structure": {"cell": {"a": 7.438, "b": 4.31, "c": 8.704, "beta": 90.77}, "sites": [["Ti", "4i", 0.0023, 0, 0.6721], ["Ti", "4i", 0.3348, 0, 0.1158], ["Ir", "4i", 0.3295, 0, 0.8178], ["Zn", "2a", 0, 0, 0], ["Zn", "4i", 0.3334, 0, 0.5082]], "relaxed_in": "r²SCAN", "starting_structure": "a calculated one from the Alexandria database"}, "ground_state": {"method": "r²SCAN", "program": "dft", "energy_above_hull_meV_per_atom": 82, "magnetic_order": "none"}, "notes_on_the_results": {"notes": ["The free electrons' plasma energy is 2.80 eV (3.0 along a, 3.0 along b and 2.3 perpendicular to the ab plane). The plasmon is given for light polarised in the direction in which the crystal conducts best. That polarisation's ε₁ first rises through zero at 0.89 eV, but with an ε₂ of 37 that is too damped to count as a plasmon. The lowest zero that is sharp, or has little loss, is the plasmon at 15.10 eV.", "For light polarised in the direction in which the crystal conducts best, the ε₂ of the transitions between bands is already over 1 at 0.3 eV, the lowest energy that is looked at, so no onset is given. A clear window, in which it stays under 1 just above the plasmon, is looked for only where the plasmon lies under 5 eV.", "At 633 nm, by axis, ε is −0.55 + 16i along b, −0.28 + 17i nearly perpendicular to the bc plane and 5.4 + 27i at 7° from c. Depending on the polarisation, the reflectance runs from 51 to 56%, a contrast of 5 points.", "The absorption of a small sphere of it in water has no strong, clear peak between 0.5 and 5 eV, but rises to 39 μm² per μm³ by 5 eV. The sphere's plasmon needs ε₁ near −3.5 and a small ε₂.", "From 3.54 eV to 5.10 eV, ε₁ is negative for one polarisation and positive for another, and that is the widest of several such stretches. But to count as hyperbolic it has to be larger in size than ε₂ in both, and no such range is 0.05 eV wide. Within that stretch it comes nearest at 4.60 eV, where ε is −1.1 + 11i nearly perpendicular to the ab plane and 1.8 + 14i along b."]}, "run_times": {"this_property": ["r²SCAN single point with independent-particle optics (9 atoms, 432 k-points, 108-point k-mesh for the optics, 133 bands, k·p interpolation between the k-points): 1.9 min on 4 vCPUs (Intel Xeon)."]}}